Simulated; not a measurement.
{"conductor": "NiSi (MnP type)", "space_group": "Pnma (62)", "shape": "a free-standing (010) film", "atoms_in_the_bare_cut's_repeat": "Ni36Si36", "cover_on_the_upper_face": "O", "nominal_thickness_nm_at_r²SCAN's_lattice": 3.0, "series": ["The (010) films of NiSi (MnP type), with O on the upper face", "Covers on the 3.00 nm (010) film of NiSi (MnP type)"], "about": "The ballistic conductance counts the channels that are open along the current, with the atoms at rest. It's the most that this perfect periodic structure could pass, with ideal contacts, and isn't a resistivity: a real line conducts far less once it's longer than a mean free path, and roughness can scatter its surface's states most.", "method": "Plane-wave PAW DFT in VASP, in r²SCAN, PBEsol and RPBE, at 450 eV, with the datasets O, Si and Ni, about 13 Å of vacuum and no dipole correction. The structure is r²SCAN's, and in PBEsol and RPBE it's scaled evenly to that method's own bulk volume, without being relaxed again. The self-consistent run, which gives the work function, has a Gaussian smearing of 0.06 eV, and k-points that span 60 Å or more. In its fixed potential we took the bands and their slopes at 162 k-points in r²SCAN. Our own script then continued each level linearly across its cell of that mesh, found the chemical potential at 300 K, and averaged the number of open channels over the electrons' energies. The bulk's values are calculated likewise, along the same direction. The nominal thickness is that of a layer that holds the conductor's atoms at the bulk's mean volume for an atom. The adsorption energy is over the bare film and half of a molecule of O2, at 0 K and with no zero-point energy, so a negative one binds. 1 fΩ m² is 10⁻¹⁵ Ω m², and one quantum is 77.5 µS.", "structure_found_by": "It's a flat cut through the crystal. It keeps r²SCAN's bulk lattice along its plane, in the shortest repeat. PBEsol relaxed all its atoms, both as cut and from a shaken start with no symmetry. The shaken one ended no lower, to within 17 meV, so r²SCAN then relaxed the other. Longer repeats and other packings weren't searched, so it needn't be the lowest form, and a real film might reconstruct or break up. One O atom in each repeat was then set on the upper face at 6 places in turn, and the whole film was shaken and relaxed in PBEsol. Those ended up to 0.66 eV apart, and r²SCAN relaxed the lowest, in any symmetry that it nearly had and that cost it no energy. Other coverages, other orders and starts beneath the face weren't tried. The cover has one atom in each repeat of the bare film, or 3.5 per nm². It's perfectly ordered, so it changes the bands but scatters nothing. Its atoms lie 5.1 Å apart, in rows that are 5.6 Å apart and run at 0° to [100] and 90° to [001]. r²SCAN's relaxation has 0.1 eV of smearing, and k-points that span 40 Å or more. With those it also tried a start with parallel moments and one with mixed signs. No moment of 0.1 μB stayed that lowers the cell by 3 meV, so the final runs start with no spin.", "tests": "Our sums gave free electrons' exact conductance within 1% in one, two and three dimensions, but they can miscount at a node or a small gap, usually upwards, unless the mesh there is very fine. Several metals' bulk conductances are within about 1% of those that a second code, our DFT code, gave by another method, and CoSi's and CuAl2's within 3%. A finer mesh moved most tested bulks' by at most about 1%. In seven films, of Cu, Ru, Mo, NiAl, MoP, CoSi and NbAs, a cutoff of 600 eV, 5 Å more vacuum, denser k-points or a finer mesh for the bands moved r²SCAN's conductance by at most 1.1%, its excess energy by 0.4% and its work function by 0.03 eV (0.7%). ", "lab_check": "The conductance hasn't been checked against measurements. The work functions missed our check, on 24 clean faces of ten elements, in films of 1.5 nm or more, against Derry, Kern and Worth's recommended values (as arXiv:1902.07811 quotes them). On average r²SCAN's were 0.28 eV (5.9%) off, PBEsol's 0.20 eV (4.2%) and RPBE's 0.41 eV (8.7%), mostly too low, where our mark was 5%. Their changes between faces were 38 to 43% off, against a mark of 35%, though about 89% had the right sign.", "results": {"r²SCAN": {"ballistic_conductance_along": {"[100]": {"in_quanta_of_2e2_over_h_per_nm_of_width": 19.5, "per_area_of_the_cross_section_per_fOhm_m2": 0.503, "the_bulk's_per_fOhm_m2": 0.647, "over_the_bulk's": 0.777, "over_the_bare_film's": 0.871, "quanta_with_the_chemical_potential_shifted_by_eV": {"-0.2": 17.8, "-0.1": 18.8, "+0.1": 21.6, "+0.2": 23.0}, "conductivity_over_the_bulk's_if_all_states_had_one_lifetime": 0.625}, "[001]": {"in_quanta_of_2e2_over_h_per_nm_of_width": 13.4, "per_area_of_the_cross_section_per_fOhm_m2": 0.346, "the_bulk's_per_fOhm_m2": 0.502, "over_the_bulk's": 0.689, "over_the_bare_film's": 0.831, "quanta_with_the_chemical_potential_shifted_by_eV": {"-0.2": 12.9, "-0.1": 13.6, "+0.1": 13.2, "+0.2": 13.5}, "conductivity_over_the_bulk's_if_all_states_had_one_lifetime": 0.431}}, "density_of_states_at_the_chemical_potential_per_eV_and_atom_of_the_conductor": 0.264, "the_bulk's_density_of_states": 0.248, "mean_of_the_two_faces'_work_functions_eV": 4.93, "adsorption_energy_eV_per_atom": -3.71}, "PBEsol": {"lengths_scaled_by": 0.9976, "ballistic_conductance_along": {"[100]": {"in_quanta_of_2e2_over_h_per_nm_of_width": 19.8, "per_area_of_the_cross_section_per_fOhm_m2": 0.511, "the_bulk's_per_fOhm_m2": 0.654, "over_the_bulk's": 0.781, "over_the_bare_film's": 0.884, "quanta_with_the_chemical_potential_shifted_by_eV": {"-0.2": 17.8, "-0.1": 19.1, "+0.1": 21.5, "+0.2": 23.1}, "conductivity_over_the_bulk's_if_all_states_had_one_lifetime": 0.625}, "[001]": {"in_quanta_of_2e2_over_h_per_nm_of_width": 13.7, "per_area_of_the_cross_section_per_fOhm_m2": 0.353, "the_bulk's_per_fOhm_m2": 0.511, "over_the_bulk's": 0.691, "over_the_bare_film's": 0.833, "quanta_with_the_chemical_potential_shifted_by_eV": {"-0.2": 13.0, "-0.1": 13.8, "+0.1": 13.2, "+0.2": 13.9}, "conductivity_over_the_bulk's_if_all_states_had_one_lifetime": 0.431}}, "density_of_states_at_the_chemical_potential_per_eV_and_atom_of_the_conductor": 0.281, "the_bulk's_density_of_states": 0.258, "mean_of_the_two_faces'_work_functions_eV": 4.94, "adsorption_energy_eV_per_atom": -3.59}, "RPBE": {"lengths_scaled_by": 1.0158, "ballistic_conductance_along": {"[100]": {"in_quanta_of_2e2_over_h_per_nm_of_width": 19.6, "per_area_of_the_cross_section_per_fOhm_m2": 0.497, "the_bulk's_per_fOhm_m2": 0.637, "over_the_bulk's": 0.779, "over_the_bare_film's": 0.898, "quanta_with_the_chemical_potential_shifted_by_eV": {"-0.2": 17.1, "-0.1": 18.6, "+0.1": 21.1, "+0.2": 22.5}, "conductivity_over_the_bulk's_if_all_states_had_one_lifetime": 0.614}, "[001]": {"in_quanta_of_2e2_over_h_per_nm_of_width": 13.1, "per_area_of_the_cross_section_per_fOhm_m2": 0.332, "the_bulk's_per_fOhm_m2": 0.49, "over_the_bulk's": 0.677, "over_the_bare_film's": 0.842, "quanta_with_the_chemical_potential_shifted_by_eV": {"-0.2": 12.9, "-0.1": 13.4, "+0.1": 12.9, "+0.2": 13.7}, "conductivity_over_the_bulk's_if_all_states_had_one_lifetime": 0.409}}, "density_of_states_at_the_chemical_potential_per_eV_and_atom_of_the_conductor": 0.305, "the_bulk's_density_of_states": 0.276, "mean_of_the_two_faces'_work_functions_eV": 4.76, "adsorption_energy_eV_per_atom": -3.23}}, "agreement_on_the_conductance_per_area": {"[100]": {"range_across_methods_as_percent_of_their_mean": 3, "it_is": "below the bulk's in every method"}, "[001]": {"range_across_methods_as_percent_of_their_mean": 6, "it_is": "below the bulk's in every method"}}, "inside_the_film": {"about": "In r²SCAN. The shares of the conductance along [100] weigh each state by its projections on the atoms' spheres, which favour d orbitals.", "layers": 18, "spacings_of_the_top_layers_in_the_bulk_and_here_A": [[1.669, 1.585], [1.669, 1.656], [1.669, 1.658]], "the_cover": {"atoms_per_nm2": 3.5, "height_over_the_conductor's_highest_atom_A": 0.97, "bonds_within_1.25_times_its_shortest_A": {"Si": [1.71, 1.72]}, "percent_of_the_conductance": 0.4}, "percent_of_the_conductance_by_layer_from_the_top": [["Ni2Si2", 5.3], ["Ni2Si2", 4.9], ["Ni2Si2", 5.1], ["Ni2Si2", 5.3], ["Ni2Si2", 5.3], ["Ni2Si2", 5.6], ["Ni2Si2", 5.7], ["Ni2Si2", 5.6], ["Ni2Si2", 5.5], ["Ni2Si2", 5.5], ["Ni2Si2", 5.7], ["Ni2Si2", 5.7], ["Ni2Si2", 5.5], ["Ni2Si2", 5.5], ["Ni2Si2", 5.3], ["Ni2Si2", 5.3], ["Ni2Si2", 5.5], ["Ni2Si2", 7.3]], "surface_states": {"about": "States with over three quarters of their weight within 5 Å of the outermost atoms. We haven't tested which of them are topological.", "percent_of_the_conductance": 0, "percent_of_the_atoms_that_lie_there": 40}}, "structure_in_r²SCAN": {"repeat_A": [[5.1166, 0.0, 0.0], [0.0, 5.5713, 0.0]], "currents'_directions": {"[100]": [1.0, 0.0, 0.0], "[001]": [0.0, -1.0, 0.0]}, "atoms_A": [["Si", 4.231, 0.392, 7.614], ["Si", 1.675, -3.155, 7.612], ["Ni", 5.061, -1.72, 7.696], ["Ni", 2.502, -1.043, 7.695], ["Si", 3.497, -2.315, 9.22], ["Si", 0.941, -0.448, 9.22], ["Ni", 2.606, 1.077, 9.225], ["Ni", 0.048, -3.84, 9.221], ["Si", 4.21, 0.471, 10.877], ["Si", 1.651, -3.232, 10.877], ["Ni", 5.085, -1.722, 10.907], ["Ni", 2.527, -1.039, 10.911], ["Si", 3.484, -2.319, 12.556], ["Si", 0.923, -0.442, 12.555], ["Ni", 2.612, 1.066, 12.554], ["Ni", 0.054, -3.826, 12.553], ["Si", 4.212, 0.476, 14.217], ["Si", 1.652, -3.233, 14.216], ["Ni", 5.086, -1.72, 14.215], ["Ni", 2.528, -1.037, 14.213], ["Si", 3.485, -2.307, 15.88], ["Si", 0.927, -0.448, 15.88], ["Ni", 2.607, 1.067, 15.882], ["Ni", 0.049, -3.823, 15.884], ["Si", 4.211, 0.479, 17.551], ["Si", 1.653, -3.232, 17.55], ["Ni", 5.087, -1.719, 17.548], ["Ni", 2.528, -1.034, 17.547], ["Si", 3.486, -2.305, 19.216], ["Si", 0.928, -0.447, 19.215], ["Ni", 2.609, 1.069, 19.217], ["Ni", 0.052, -3.82, 19.217], ["Si", 4.213, 0.479, 20.882], ["Si", 1.656, -3.228, 20.883], ["Ni", 5.088, -1.716, 20.884], ["Ni", 2.53, -1.033, 20.884], ["Si", 3.487, -2.303, 22.551], ["Si", 0.931, -0.442, 22.548], ["Ni", 2.612, 1.071, 22.551], ["Ni", 0.053, -3.818, 22.545], ["Si", 4.216, 0.481, 24.215], ["Si", 1.656, -3.228, 24.216], ["Ni", 5.091, -1.714, 24.21], ["Ni", 2.532, -1.032, 24.221], ["Si", 3.493, -2.301, 25.885], ["Si", 0.93, -0.443, 25.883], ["Ni", 2.613, 1.073, 25.886], ["Ni", 0.056, -3.816, 25.877], ["Si", 4.224, 0.488, 27.553], ["Si", 1.652, -3.224, 27.548], ["Ni", 5.093, -1.711, 27.553], ["Ni", 2.537, -1.03, 27.551], ["Si", 3.503, -2.309, 29.214], ["Si", 0.923, -0.447, 29.229], ["Ni", 2.614, 1.073, 29.201], ["Ni", 0.061, -3.817, 29.23], ["Si", 4.211, 0.48, 30.876], ["Si", 1.665, -3.226, 30.88], ["Ni", 5.092, -1.713, 30.926], ["Ni", 2.538, -1.03, 30.852], ["Si", 3.438, -2.287, 32.568], ["Si", 0.99, -0.412, 32.528], ["Ni", 2.634, 1.08, 32.543], ["Ni", 0.049, -3.833, 32.525], ["Si", 4.182, 0.403, 34.178], ["Si", 1.682, -3.209, 34.188], ["Ni", 5.103, -1.728, 34.021], ["Ni", 2.513, -1.09, 34.401], ["Si", 3.788, -2.249, 35.922], ["Si", 0.803, -0.451, 35.878], ["Ni", 2.679, 1.139, 35.743], ["Ni", 0.131, -3.901, 35.585], ["O", -0.192, 4.171, 36.895]]}, "run_times": ["r²SCAN relaxation of a bulk crystal, in VASP, 2 runs (8 atoms): 88 to 351 s each on 16 vCPUs (AMD EPYC).", "r²SCAN bands of a bulk crystal, in VASP (8 atoms): 718 s on 32 vCPUs (AMD EPYC).", "PBEsol relaxation of a bulk crystal, in VASP, which ended unfinished (8 atoms): 273 s on 16 vCPUs (AMD EPYC).", "PBEsol relaxation of a bulk crystal, in VASP (8 atoms): 122 s on 16 vCPUs (AMD EPYC).", "PBEsol bands of a bulk crystal, in VASP (8 atoms): 364 s on 32 vCPUs (AMD EPYC).", "RPBE relaxation of a bulk crystal, in VASP, which ended unfinished (8 atoms): 314 s on 16 vCPUs (AMD EPYC).", "RPBE relaxation of a bulk crystal, in VASP (8 atoms): 87 s on 16 vCPUs (AMD EPYC).", "RPBE bands of a bulk crystal, in VASP (8 atoms): 421 s on 32 vCPUs (AMD EPYC).", "PBEsol relaxation of a film, in VASP, 9 runs (72 to 73 atoms): 2,267 to 17,484 s each on 32 vCPUs (AMD EPYC, Intel Xeon).", "r²SCAN relaxation of a film, in VASP, 2 runs (72 to 73 atoms): 3,991 to 26,848 s each on 32 vCPUs (Intel Xeon).", "r²SCAN single point of a film, in VASP, 5 runs (72 to 73 atoms): 3,861 to 30,364 s each on 32 vCPUs (AMD EPYC, Intel Xeon).", "r²SCAN bands of a film, in VASP, 2 runs (72 to 73 atoms): 14,035 to 32,816 s each on 32 vCPUs (AMD EPYC).", "r²SCAN single point of a bulk crystal, in VASP (8 atoms): 231 s on 16 vCPUs (AMD EPYC).", "PBEsol bands of a film, in VASP, 2 runs (72 to 73 atoms): 7,988 to 15,671 s each on 32 vCPUs (AMD EPYC, Intel Xeon).", "PBEsol single point of a bulk crystal, in VASP (8 atoms): 307 s on 16 vCPUs (AMD EPYC).", "RPBE bands of a film, in VASP, 2 runs (72 to 73 atoms): 9,175 to 21,288 s each on 32 vCPUs (AMD EPYC).", "RPBE single point of a bulk crystal, in VASP (8 atoms): 152 s on 16 vCPUs (AMD EPYC).", "PBEsol relaxation of a film, in VASP, which ended unfinished, 5 runs (73 atoms): 23,576 to 33,262 s each on 32 vCPUs (AMD EPYC, Intel Xeon).", "r²SCAN relaxation of a molecule, in VASP, 2 runs (2 atoms): 24 to 63 s each on 16 vCPUs (AMD EPYC).", "r²SCAN single point of a molecule, in VASP (2 atoms): 34 s on 16 vCPUs (AMD EPYC).", "PBEsol single point of a film, in VASP (72 atoms): 3,100 s on 32 vCPUs (Intel Xeon).", "PBEsol relaxation of a molecule, in VASP, 2 runs (2 atoms): 14 to 30 s each on 16 vCPUs (AMD EPYC).", "PBEsol single point of a molecule, in VASP (2 atoms): 14 s on 16 vCPUs (AMD EPYC).", "RPBE single point of a film, in VASP (72 atoms): 2,795 s on 32 vCPUs (Intel Xeon).", "RPBE relaxation of a molecule, in VASP, 2 runs (2 atoms): 17 to 28 s each on 16 vCPUs (AMD EPYC).", "RPBE single point of a molecule, in VASP (2 atoms): 13 s on 16 vCPUs (AMD EPYC)."]}